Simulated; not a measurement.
{"formula": "Sr3Po2Se", "space_group": "P-3m1", "property": "relaxed structure and formation energy", "method": {"name": "r²SCAN+rVV10", "program": "our DFT code", "known_error": "On compounds with a large volume per atom in our tests, it missed measured formation enthalpies by 0.06 eV per atom and volumes by 1.7% on average."}, "notes": ["A learned potential took the relaxation's first steps, and DFT finished it. No distortion of lower symmetry was looked for, except any that an order of spins or orbitals brings, so the crystal may be unstable against one.", "The values with spin–orbit coupling rest on a further run, with no atom moved. All the others leave it out. In our tests on six compounds, our DFT code and VASP differed by 0.01 eV per atom on average in the coupling's effect on the formation energy.", "The hull is built from a list of measured and predicted phases of these elements, in the same method. Most of those were relaxed by a learned potential and then loosely by DFT, which in a few left the potential's cell as it was.", "Without spin–orbit coupling, which lowers free atoms of Tl, Pb, Bi and Po, the cohesive energy is too high.", "The density takes Po's mass number as 209.", "A label such as Sr1 counts that element's sites, in the structure's order.", "Our list of phases has no other structure of this formula, so none was compared.", "Nearly all the compounds of Po from which the hull is built are copies of like elements' compounds, so a missing competing phase is likelier than usual.", "Polonium has no stable isotope, so this crystal is radioactive.", "Without spin–orbit coupling, the gap in r²SCAN+rVV10 of a compound of Pb, Bi or Po can be far wider than the real one, as it is in PbTe and Bi₂Te₃.", "With spin–orbit coupling a gap in r²SCAN+rVV10 is usually too narrow, so it needn't be nearer the real one than the gap without."], "values": {"formation_energy_eV_per_atom": -1.946, "energy_above_hull_meV_per_atom": 26, "cohesive_energy_eV_per_atom": 4.18, "band_gap_eV": 1.83, "gap_is_direct": false, "least_direct_gap_eV": 2.36, "density_g_per_cm3": 5.8, "volume_Å3_per_atom": 36.25, "magnetic_order": "none", "formation_energy_with_spin_orbit_eV_per_atom": -1.872, "band_gap_with_spin_orbit_eV": 1.12, "least_direct_gap_with_spin_orbit_eV": 1.67, "dimensions_of_bonding": 3, "is_polar": false, "nearest_neighbours_Å": {"Sr–Se": 3.2, "Sr–Po": 3.37}, "neighbours": {"Sr1": "6 Po at 3.37 Å [octahedron]", "Sr2": "3 Se at 3.20 Å and 3 Po at 3.37 Å", "Po": "6 Sr at 3.37 Å [octahedron]", "Se": "6 Sr at 3.20 Å [SeSr₆ octahedron, angles 86 to 94°]"}, "lowest_mixture_of_other_formulas": [{"formula": "SrPo", "space_group": "Fm-3m", "share_of_atoms": 0.667, "formation_energy_eV_per_atom": -1.764}, {"formula": "SrSe", "space_group": "Fm-3m", "share_of_atoms": 0.333, "formation_energy_eV_per_atom": -2.388, "structure_is_from": "the Materials Project"}], "energy_above_that_mixture_meV_per_atom": 26}, "structure": {"cell": {"a": 4.672, "c": 11.507}, "sites": [["Sr", "1a", 0, 0, 0], ["Sr", "2d", "1/3", "2/3", 0.3511], ["Po", "2d", "1/3", "2/3", 0.8247], ["Se", "1b", 0, 0, 0.5]], "relaxed_in": "r²SCAN+rVV10", "before_relaxation": {"source": "a guess, made by putting other elements into another crystal's structure, with its cell estimated from like compounds, by learned potentials and a fit to DFT's volumes", "space_group": "P-3m1", "cell": {"a": 4.695, "c": 11.535}, "sites": [["Sr", "1a", 0, 0, 0], ["Sr", "2d", "1/3", "2/3", 0.3503], ["Po", "2d", "1/3", "2/3", 0.825], ["Se", "1b", 0, 0, 0.5]]}}, "notes_on_the_results": {"notes": ["Through its 3 Se, Sr2 shares edges with 3 Sr, and corners with 9 Sr (Sr–Se–Sr 94 to 180°). That count leaves out Po.", "The formation energy is relative to fcc Sr (ferromagnetic in r²SCAN+rVV10, unlike the real metal; the moments lower that metal by about 8 meV per Sr atom), simple cubic Po and trigonal Se.", "The relaxed crystal is itself among the listed phases, one built by analogy with a form of Sr₃Te₂Se.", "No moments survive from a start with parallel spins.", "The band gap is indirect, from Γ to M. The least direct gap lies at Γ."]}, "run_times": {"relaxation_and_ground_state": ["The learned potential PET-MAD, first guess at the structure, which DFT may not use (6 atoms): 11 s on 4 vCPUs (AMD EPYC).", "Our DFT code, r²SCAN+rVV10 single point, 2 runs (6 atoms): 16 s (36 k-points) and 55 s (50 k-points, spin-polarised) on 4 vCPUs (Intel Xeon).", "Our DFT code, r²SCAN+rVV10 relaxation (6 atoms, 50 k-points, 10 steps): 77 s on 4 vCPUs (Intel Xeon).", "Our DFT code, r²SCAN+rVV10 relaxation (6 atoms, 243 k-points, 4 steps): 8 s on 16 vCPUs (AMD EPYC).", "Our DFT code, r²SCAN+rVV10 single point with band energies, 2 runs (6 atoms, 50 k-points): 22 s (bands at 19 k-points) and 41 s (bands at 52 k-points) on 4 vCPUs (Intel Xeon).", "Our DFT code, r²SCAN+rVV10+SOC single point with band energies (6 atoms, 36 k-points, bands at 8 k-points): 1.8 min on 4 vCPUs (Intel Xeon).", "Our DFT code, r²SCAN+rVV10+SOC single point with band energies (6 atoms, 36 k-points, with a search for the band edges over many further k-points): 1.9 min on 16 vCPUs (Intel Xeon).", "Together these used 55 vCPU-minutes."]}}